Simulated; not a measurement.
{"material": "amorphous P₀.₅Si₀.₅O₁.₃₇N₀.₅₉ on GaN", "family": "amorphous insulators on GaN and silicon carbide", "design": {"channel": "GaN", "host": "P", "guest": "Si", "share": 0.5, "nitrogen": 0.3}, "what": "one periodic stack of amorphous P₀.₅Si₀.₅O₁.₃₇N₀.₅₉ and GaN(0001), with two interfaces", "formula": "Ga120H18N147O63P21Si21", "method": "Quenched from the melt with the learned potential PET-MAD, and partly relaxed in r²SCAN with the channel's inner planes held. The barriers use this stack's line-up, HSE06 edges for the channel, and dielectric-dependent PBE0 edges for the vibrating glass. The channel is two mirrored halves, whose backs are capped with hydrogen and face each other across a gap.", "check_against_measurements": {"summary": "Barriers for holes were compared with 18 photoemission values from three groups, mostly of simple oxides on GaN. A change of insulator within one group's values was 0.63 eV off, against 1.03 eV for predicting no change, but among the metal oxides alone it was hardly better than predicting no change. Barriers for electrons failed the same check (1.6 eV off, no better than no change), and oxynitrides, the interface's own dipole and the other properties are unchecked.", "properties": {"barrier for holes": {"bar": "missed, with an error in a change of 0.63 eV, where 0.5 was allowed and predicting no change gives 1.03", "least_change_taken_as_resolved": "0.65 eV"}}, "failed": {"barrier for electrons": "an error in a change of 1.63 eV, against a bar of 0.50 and 1.60 for predicting no change"}}, "known_limit": "Against 12 measured cases on GaN and SiC, ten of this method's conduction edges were within about 0.8 eV, as often high as low. MgO's was about 3 eV too low, and that of an oxide of Al and Ti 1.5 eV too high. So a change in the barrier for electrons between insulators was no better than predicting none.", "caveats": ["By our own rule, a cell is partly crystallised if its cations' strongest Bragg peak is over half a perfect crystal's. Glassy ones have 0.15 to 0.4 of it, and some lie between.", "The hybrid's gaps of these glasses can miss those of real films by about 2 eV either way. Silica's is 9.9 eV against a measured 8.9 (Afanas'ev and Stesmans, 2000), and MgO's barriers on GaN are 2.3 eV for holes and 0.1 for electrons, against a measured 1.2 and 2.8 (Supardan and colleagues, 2019)."], "against_photoemission": "This very pair wasn't compared. In the check's SiO₂ on GaN, the barrier for holes is within 0.1 eV of the median of 2 series of measurements (whose values span 1.2 eV). Nitrogen moves the valence edge, and this design may miss by another amount.", "quench_ps": 13.8, "partly_crystallised": false, "strongest_bragg_peak_of_the_cations": 0.16, "barriers_ev": {"electrons": null, "holes": null}, "r2scan_gap_at_one_k_point_ev": 0.023, "largest_force_left_ev_angstrom": 0.087, "structure_from_learned_potential": {"lattice_angstrom": [[9.567, 5.524, 0.0], [-9.567, 5.524, 0.0], [0.0, 0.0, 47.193]], "sites_fractional": [["Ga", 0.016, 0.5072, 0.5943], ["Ga", 0.1701, 0.8352, 0.5909], ["Ga", 0.007, 0.0019, 0.597], ["Ga", 0.1664, 0.3352, 0.5947], ["Ga", 0.35, 0.6841, 0.5962], ["Ga", 0.3369, 0.1692, 0.5935], ["Ga", 0.4978, 0.5004, 0.5992], ["Ga", 0.6567, 0.8295, 0.6018], ["Ga", 0.5012, 0.9995, 0.591], ["Ga", 0.6687, 0.3357, 0.5937], ["Ga", 0.8349, 0.6677, 0.5948], ["Ga", 0.8353, 0.1669, 0.5873], ["N", 0.1775, 0.6708, 0.5794], ["N", 0.3347, 0.0057, 0.5791], ["N", 0.1698, 0.1705, 0.5816], ["N", 0.335, 0.5045, 0.5833], ["N", 0.5111, 0.8427, 0.5773], ["N", 0.5009, 0.3388, 0.5815], ["N", 0.6647, 0.6656, 0.5841], ["N", 0.8371, 0.9993, 0.5835], ["N", 0.6707, 0.171, 0.5794], ["N", 0.8411, 0.5017, 0.5823], ["N", 0.9987, 0.8343, 0.5812], ["N", 0.0013, 0.3352, 0.5798], ["Ga", 0.1693, 0.667, 0.539], ["Ga", 0.3336, 0.001, 0.5384], ["Ga", 0.1667, 0.167, 0.5399], ["Ga", 0.3348, 0.5018, 0.541], ["Ga", 0.5013, 0.8336, 0.5382], ["Ga", 0.4996, 0.3351, 0.5399], ["Ga", 0.6649, 0.6667, 0.5415], ["Ga", 0.8325, 0.9962, 0.5404], ["Ga", 0.6658, 0.1669, 0.5382], ["Ga", 0.8348, 0.5004, 0.54], ["Ga", 0.9991, 0.8334, 0.5396], ["Ga", 0.0016, 0.3351, 0.5384], ["N", 0.0, 0.5, 0.5259], ["N", 0.1667, 0.8333, 0.5259], ["N", 0.0, 0.0, 0.5259], ["N", 0.1667, 0.3333, 0.5259], ["N", 0.3333, 0.6667, 0.5259], ["N", 0.3333, 0.1667, 0.5259], ["N", 0.5, 0.5, 0.5259], ["N", 0.6667, 0.8333, 0.5259], ["N", 0.5, 0.0, 0.5259], ["N", 0.6667, 0.3333, 0.5259], ["N", 0.8333, 0.6667, 0.5259], ["N", 0.8333, 0.1667, 0.5259], ["Ga", 0.0, 0.5, 0.4845], ["Ga", 0.1667, 0.8333, 0.4845], ["Ga", 0.0, 0.0, 0.4845], ["Ga", 0.1667, 0.3333, 0.4845], ["Ga", 0.3333, 0.6667, 0.4845], ["Ga", 0.3333, 0.1667, 0.4845], ["Ga", 0.5, 0.5, 0.4845], ["Ga", 0.6667, 0.8333, 0.4845], ["Ga", 0.5, 0.0, 0.4845], ["Ga", 0.6667, 0.3333, 0.4845], ["Ga", 0.8333, 0.6667, 0.4845], ["Ga", 0.8333, 0.1667, 0.4845], ["N", 0.1667, 0.6667, 0.4709], ["N", 0.3333, 1.0, 0.4709], ["N", 0.1667, 0.1667, 0.4709], ["N", 0.3333, 0.5, 0.4709], ["N", 0.5, 0.8333, 0.4709], ["N", 0.5, 0.3333, 0.4709], ["N", 0.6667, 0.6667, 0.4709], ["N", 0.8333, 1.0, 0.4709], ["N", 0.6667, 0.1667, 0.4709], ["N", 0.8333, 0.5, 0.4709], ["N", 0.0, 0.8333, 0.4709], ["N", 1.0, 0.3333, 0.4709], ["Ga", 0.1667, 0.6667, 0.4294], ["Ga", 0.3333, 1.0, 0.4294], ["Ga", 0.1667, 0.1667, 0.4294], ["Ga", 0.3333, 0.5, 0.4294], ["Ga", 0.5, 0.8333, 0.4294], ["Ga", 0.5, 0.3333, 0.4294], ["Ga", 0.6667, 0.6667, 0.4294], ["Ga", 0.8333, 1.0, 0.4294], ["Ga", 0.6667, 0.1667, 0.4294], ["Ga", 0.8333, 0.5, 0.4294], ["Ga", 0.0, 0.8333, 0.4294], ["Ga", 1.0, 0.3333, 0.4294], ["N", 0.0, 0.5, 0.4159], ["N", 0.1667, 0.8333, 0.4159], ["N", 0.0, 0.0, 0.4159], ["N", 0.1667, 0.3333, 0.4159], ["N", 0.3333, 0.6667, 0.4159], ["N", 0.3333, 0.1667, 0.4159], ["N", 0.5, 0.5, 0.4159], ["N", 0.6667, 0.8333, 0.4159], ["N", 0.5, 0.0, 0.4159], ["N", 0.6667, 0.3333, 0.4159], ["N", 0.8333, 0.6667, 0.4159], ["N", 0.8333, 0.1667, 0.4159], ["Ga", 0.0, 0.5, 0.3744], ["Ga", 0.1667, 0.8333, 0.3744], ["Ga", 0.0, 0.0, 0.3744], ["Ga", 0.1667, 0.3333, 0.3744], ["Ga", 0.3333, 0.6667, 0.3744], ["Ga", 0.3333, 0.1667, 0.3744], ["Ga", 0.5, 0.5, 0.3744], ["Ga", 0.6667, 0.8333, 0.3744], ["Ga", 0.5, 0.0, 0.3744], ["Ga", 0.6667, 0.3333, 0.3744], ["Ga", 0.8333, 0.6667, 0.3744], ["Ga", 0.8333, 0.1667, 0.3744], ["N", 0.1667, 0.6667, 0.3608], ["N", 0.3333, 1.0, 0.3608], ["N", 0.1667, 0.1667, 0.3608], ["N", 0.3333, 0.5, 0.3608], ["N", 0.5, 0.8333, 0.3608], ["N", 0.5, 0.3333, 0.3608], ["N", 0.6667, 0.6667, 0.3608], ["N", 0.8333, 1.0, 0.3608], ["N", 0.6667, 0.1667, 0.3608], ["N", 0.8333, 0.5, 0.3608], ["N", 0.0, 0.8333, 0.3608], ["N", 1.0, 0.3333, 0.3608], ["H", 0.3333, 1.0, 0.3392], ["H", 0.1667, 0.1667, 0.3392], ["H", 0.3333, 0.5, 0.3392], ["H", 0.5, 0.8333, 0.3392], ["H", 0.6667, 0.6667, 0.3392], ["H", 0.6667, 0.1667, 0.3392], ["H", 0.8333, 0.5, 0.3392], ["H", 0.0, 0.8333, 0.3392], ["H", 1.0, 0.3333, 0.3392], ["Ga", 0.0004, 0.5033, 0.0004], ["Ga", 0.1649, 0.8381, 0.9965], ["Ga", 0.0019, 0.0011, 0.0035], ["Ga", 0.1661, 0.3328, 0.0022], ["Ga", 0.3417, 0.6791, 0.9967], ["Ga", 0.3341, 0.1665, 0.9992], ["Ga", 0.4999, 0.4972, 0.0029], ["Ga", 0.6736, 0.8319, 0.9975], ["Ga", 0.4949, 0.001, 0.9967], ["Ga", 0.6624, 0.3225, 0.9982], ["Ga", 0.8324, 0.6628, 0.0025], ["Ga", 0.8256, 0.1557, 0.9991], ["N", 0.1713, 0.6729, 0.0111], ["N", 0.3282, 0.9971, 0.0132], ["N", 0.1695, 0.1695, 0.0151], ["N", 0.3326, 0.5038, 0.0143], ["N", 0.5101, 0.8351, 0.0126], ["N", 0.5013, 0.3306, 0.0139], ["N", 0.6662, 0.6659, 0.0141], ["N", 0.8341, 0.9973, 0.0142], ["N", 0.6659, 0.1609, 0.0136], ["N", 0.8322, 0.496, 0.0152], ["N", 1.0, 0.8315, 0.0141], ["N", 0.9945, 0.3298, 0.0116], ["Ga", 0.1687, 0.6688, 0.0536], ["Ga", 0.3328, 0.9991, 0.0541], ["Ga", 0.1684, 0.1675, 0.0557], ["Ga", 0.3334, 0.5017, 0.055], ["Ga", 0.5017, 0.8336, 0.0537], ["Ga", 0.5006, 0.3322, 0.0549], ["Ga", 0.6667, 0.6678, 0.0552], ["Ga", 0.8322, 0.9993, 0.0551], ["Ga", 0.6658, 0.1656, 0.0544], ["Ga", 0.8326, 0.4987, 0.0553], ["Ga", 0.0012, 0.8327, 0.0552], ["Ga", 0.9982, 0.3325, 0.0544], ["N", 0.0, 0.5, 0.0686], ["N", 0.1667, 0.8333, 0.0686], ["N", 0.0, 0.0, 0.0686], ["N", 0.1667, 0.3333, 0.0686], ["N", 0.3333, 0.6667, 0.0686], ["N", 0.3333, 0.1667, 0.0686], ["N", 0.5, 0.5, 0.0686], ["N", 0.6667, 0.8333, 0.0686], ["N", 0.5, 0.0, 0.0686], ["N", 0.6667, 0.3333, 0.0686], ["N", 0.8333, 0.6667, 0.0686], ["N", 0.8333, 0.1667, 0.0686], ["Ga", 0.0, 0.5, 0.1101], ["Ga", 0.1667, 0.8333, 0.1101], ["Ga", 0.0, 0.0, 0.1101], ["Ga", 0.1667, 0.3333, 0.1101], ["Ga", 0.3333, 0.6667, 0.1101], ["Ga", 0.3333, 0.1667, 0.1101], ["Ga", 0.5, 0.5, 0.1101], ["Ga", 0.6667, 0.8333, 0.1101], ["Ga", 0.5, 0.0, 0.1101], ["Ga", 0.6667, 0.3333, 0.1101], ["Ga", 0.8333, 0.6667, 0.1101], ["Ga", 0.8333, 0.1667, 0.1101], ["N", 0.1667, 0.6667, 0.1236], ["N", 0.3333, 1.0, 0.1236], ["N", 0.1667, 0.1667, 0.1236], ["N", 0.3333, 0.5, 0.1236], ["N", 0.5, 0.8333, 0.1236], ["N", 0.5, 0.3333, 0.1236], ["N", 0.6667, 0.6667, 0.1236], ["N", 0.8333, 1.0, 0.1236], ["N", 0.6667, 0.1667, 0.1236], ["N", 0.8333, 0.5, 0.1236], ["N", 0.0, 0.8333, 0.1236], ["N", 1.0, 0.3333, 0.1236], ["Ga", 0.1667, 0.6667, 0.1651], ["Ga", 0.3333, 1.0, 0.1651], ["Ga", 0.1667, 0.1667, 0.1651], ["Ga", 0.3333, 0.5, 0.1651], ["Ga", 0.5, 0.8333, 0.1651], ["Ga", 0.5, 0.3333, 0.1651], ["Ga", 0.6667, 0.6667, 0.1651], ["Ga", 0.8333, 1.0, 0.1651], ["Ga", 0.6667, 0.1667, 0.1651], ["Ga", 0.8333, 0.5, 0.1651], ["Ga", 0.0, 0.8333, 0.1651], ["Ga", 1.0, 0.3333, 0.1651], ["N", 0.0, 0.5, 0.1787], ["N", 0.1667, 0.8333, 0.1787], ["N", 0.0, 0.0, 0.1787], ["N", 0.1667, 0.3333, 0.1787], ["N", 0.3333, 0.6667, 0.1787], ["N", 0.3333, 0.1667, 0.1787], ["N", 0.5, 0.5, 0.1787], ["N", 0.6667, 0.8333, 0.1787], ["N", 0.5, 0.0, 0.1787], ["N", 0.6667, 0.3333, 0.1787], ["N", 0.8333, 0.6667, 0.1787], ["N", 0.8333, 0.1667, 0.1787], ["Ga", 0.0, 0.5, 0.2201], ["Ga", 0.1667, 0.8333, 0.2201], ["Ga", 0.0, 0.0, 0.2201], ["Ga", 0.1667, 0.3333, 0.2201], ["Ga", 0.3333, 0.6667, 0.2201], ["Ga", 0.3333, 0.1667, 0.2201], ["Ga", 0.5, 0.5, 0.2201], ["Ga", 0.6667, 0.8333, 0.2201], ["Ga", 0.5, 0.0, 0.2201], ["Ga", 0.6667, 0.3333, 0.2201], ["Ga", 0.8333, 0.6667, 0.2201], ["Ga", 0.8333, 0.1667, 0.2201], ["N", 0.1667, 0.6667, 0.2337], ["N", 0.3333, 1.0, 0.2337], ["N", 0.1667, 0.1667, 0.2337], ["N", 0.3333, 0.5, 0.2337], ["N", 0.5, 0.8333, 0.2337], ["N", 0.5, 0.3333, 0.2337], ["N", 0.6667, 0.6667, 0.2337], ["N", 0.8333, 1.0, 0.2337], ["N", 0.6667, 0.1667, 0.2337], ["N", 0.8333, 0.5, 0.2337], ["N", 0.0, 0.8333, 0.2337], ["N", 1.0, 0.3333, 0.2337], ["H", 0.3333, 1.0, 0.2553], ["H", 0.1667, 0.1667, 0.2553], ["H", 0.3333, 0.5, 0.2553], ["H", 0.5, 0.8333, 0.2553], ["H", 0.6667, 0.6667, 0.2553], ["H", 0.6667, 0.1667, 0.2553], ["H", 0.8333, 0.5, 0.2553], ["H", 0.0, 0.8333, 0.2553], ["H", 1.0, 0.3333, 0.2553], ["O", 0.1937, 0.4469, 0.8518], ["Si", 0.2049, 0.8225, 0.6603], ["P", 0.8959, 0.5991, 0.6606], ["O", 0.7614, 0.8506, 0.635], ["P", 0.2033, 0.0838, 0.6555], ["P", 0.7431, 0.9777, 0.9387], ["N", 0.5754, 0.4065, 0.7234], ["N", 0.954, 0.5131, 0.7176], ["O", 0.5769, 0.5708, 0.8381], ["P", 0.1385, 0.0171, 0.9492], ["Si", 0.2609, 0.6114, 0.8382], ["O", 0.2221, 0.9703, 0.672], ["O", 0.1273, 0.8761, 0.9574], ["O", 0.1127, 0.3084, 0.6327], ["N", 0.8773, 0.1524, 0.8242], ["N", 0.1612, 0.6355, 0.8152], ["O", 0.3549, 0.4431, 0.7992], ["O", 0.0929, 0.0129, 0.6322], ["N", 0.8188, 0.6413, 0.9627], ["Si", 0.4344, 0.9041, 0.9333], ["P", 0.4347, 0.1542, 0.942], ["O", 0.8565, 0.7568, 0.9107], ["Si", 0.6438, 0.0881, 0.6926], ["P", 0.4358, 0.5302, 0.6655], ["N", 0.2917, 0.1408, 0.9587], ["O", 0.1611, 0.0177, 0.7592], ["N", 0.4917, 0.0104, 0.6305], ["O", 0.4976, 0.99, 0.7736], ["Si", 0.7138, 0.3737, 0.8046], ["N", 0.7467, 0.5247, 0.868], ["Si", 0.9152, 0.0895, 0.7947], ["N", 0.6028, 0.9262, 0.8156], ["O", 0.7481, 0.9189, 0.8551], ["O", 0.5655, 0.2472, 0.8186], ["P", 0.707, 0.0203, 0.8386], ["O", 0.5479, 0.801, 0.7606], ["Si", 0.359, 0.3202, 0.7813], ["O", 0.3241, 0.603, 0.9591], ["O", 0.7635, 0.0856, 0.9622], ["O", 0.3546, 0.4413, 0.9208], ["P", 0.1455, 0.4426, 0.6499], ["O", 0.5688, 0.6753, 0.6742], ["O", 0.4823, 0.571, 0.741], ["O", 0.001, 0.5546, 0.9619], ["P", 0.4855, 0.8813, 0.6487], ["O", 0.0016, 0.0028, 0.8678], ["O", 0.7473, 0.5327, 0.8127], ["P", 0.0978, 0.3842, 0.8783], ["O", 0.8358, 0.3708, 0.8223], ["O", 0.6272, 0.2979, 0.6308], ["N", 0.7555, 0.7708, 0.7423], ["O", 0.8387, 0.7515, 0.8404], ["O", 0.1798, 0.8089, 0.6277], ["O", 0.4722, 0.1602, 0.7471], ["N", 0.3071, 0.1817, 0.8035], ["Si", 0.1457, 0.8727, 0.7495], ["Si", 0.5112, 0.1593, 0.6456], ["O", 0.0234, 0.0296, 0.9648], ["O", 0.5256, 0.3822, 0.7775], ["Si", 0.4877, 0.5829, 0.8115], ["O", 0.1795, 0.3433, 0.962], ["O", 0.0923, 0.2526, 0.89], ["O", 0.6094, 0.6575, 0.7875], ["P", 0.7289, 0.5935, 0.8414], ["N", 0.053, 0.6959, 0.6751], ["P", 0.4419, 0.422, 0.7228], ["O", 0.115, 0.0414, 0.9172], ["N", 0.5575, 0.0017, 0.7214], ["O", 0.7498, 0.3779, 0.9627], ["P", 0.3183, 0.4662, 0.9523], ["Si", 0.7754, 0.5895, 0.9], ["O", 0.7814, 0.0339, 0.7728], ["O", 0.8606, 0.6451, 0.6338], ["O", 0.8254, 0.8747, 0.6894], ["P", 0.1179, 0.7463, 0.8099], ["O", 0.8461, 0.5143, 0.919], ["Si", 0.6145, 0.942, 0.7813], ["N", 0.4596, 0.4678, 0.9638], ["P", 0.4051, 0.141, 0.8179], ["P", 0.2103, 0.6767, 0.8951], ["O", 0.3004, 0.9091, 0.7376], ["P", 0.4631, 0.0155, 0.7426], ["Si", 0.0017, 0.07, 0.8989], ["O", 0.055, 0.1777, 0.7751], ["O", 0.0908, 0.6978, 0.8938], ["Si", 0.699, 0.8362, 0.6668], ["N", 0.504, 0.3014, 0.9252], ["O", 0.0593, 0.4032, 0.6776], ["O", 0.4034, 0.8685, 0.9671], ["O", 0.8269, 0.6229, 0.6883], ["N", 0.8019, 0.22, 0.6968], ["N", 0.4785, 0.7654, 0.6278], ["N", 0.3038, 0.5406, 0.6558], ["P", 0.499, 0.4353, 0.9318], ["O", 0.7229, 0.3486, 0.7709], ["O", 0.4878, 0.48, 0.6392], ["Si", 0.1262, 0.1383, 0.7485], ["O", 0.9532, 0.3564, 0.8692], ["O", 0.363, 0.0097, 0.8325], ["O", 0.1557, 0.505, 0.9009], ["O", 0.5939, 0.9316, 0.9256], ["N", 0.623, 0.9439, 0.6696], ["O", 0.4102, 0.6584, 0.8248], ["Si", 0.8384, 0.2587, 0.844], ["Si", 0.8864, 0.8732, 0.7208], ["N", 0.2951, 0.2974, 0.746], ["N", 0.6309, 0.5734, 0.9196], ["O", 0.538, 0.1425, 0.678], ["O", 0.5198, 0.1644, 0.97], ["N", 0.7201, 0.8343, 0.9563], ["O", 0.9312, 0.9647, 0.8107], ["N", 0.3924, 0.4355, 0.693], ["N", 0.4082, 0.0306, 0.9224], ["O", 0.3488, 0.8228, 0.6686], ["O", 0.3544, 0.1565, 0.6365], ["O", 0.0926, 0.5217, 0.6304], ["O", 0.3251, 0.7531, 0.9171], ["P", 0.9676, 0.6521, 0.7074], ["O", 0.2952, 0.7032, 0.8672], ["Si", 0.7565, 0.7191, 0.9397], ["Si", 0.8864, 0.9173, 0.8435], ["Si", 0.911, 0.3833, 0.6917], ["O", 0.1134, 0.7645, 0.776], ["O", 0.1943, 0.1798, 0.6751], ["O", 0.8591, 0.4464, 0.6621], ["Si", 0.5877, 0.3278, 0.7519], ["P", 0.6099, 0.7031, 0.7553], ["N", 0.0073, 0.7951, 0.725], ["P", 0.8553, 0.5227, 0.9518], ["N", 0.6921, 0.1283, 0.858], ["N", 0.8573, 0.031, 0.9153], ["O", 0.998, 0.0401, 0.7268]]}, "structure_after_r2scan": {"lattice_angstrom": [[9.567, 5.524, 0.0], [-9.567, 5.524, 0.0], [0.0, 0.0, 47.193]], "sites_fractional": [["Ga", 0.0137, 0.5063, 0.5946], ["Ga", 0.1679, 0.8345, 0.591], ["Ga", 0.0043, 0.0007, 0.5963], ["Ga", 0.165, 0.3345, 0.5945], ["Ga", 0.3442, 0.6803, 0.5958], ["Ga", 0.3338, 0.1683, 0.5938], ["Ga", 0.4943, 0.499, 0.5991], ["Ga", 0.6556, 0.8274, 0.6009], ["Ga", 0.4986, 0.9986, 0.5916], ["Ga", 0.6647, 0.3332, 0.5944], ["Ga", 0.8329, 0.6663, 0.5949], ["Ga", 0.8336, 0.1661, 0.5877], ["N", 0.1746, 0.67, 0.5794], ["N", 0.3324, 0.0048, 0.5793], ["N", 0.1681, 0.1697, 0.5815], ["N", 0.333, 0.5036, 0.5829], ["N", 0.5101, 0.8417, 0.5782], ["N", 0.4982, 0.3378, 0.5816], ["N", 0.6625, 0.6636, 0.584], ["N", 0.835, 0.9982, 0.5831], ["N", 0.6682, 0.1694, 0.5799], ["N", 0.8383, 0.4995, 0.5827], ["N", 0.9962, 0.8328, 0.5809], ["N", 0.9998, 0.3347, 0.58], ["Ga", 0.1688, 0.6669, 0.539], ["Ga", 0.3332, 0.0009, 0.5386], ["Ga", 0.1669, 0.167, 0.5398], ["Ga", 0.3345, 0.5015, 0.5408], ["Ga", 0.5016, 0.8338, 0.5386], ["Ga", 0.4992, 0.335, 0.54], ["Ga", 0.6647, 0.6662, 0.5414], ["Ga", 0.8325, 0.9965, 0.5403], ["Ga", 0.6656, 0.1669, 0.5385], ["Ga", 0.8344, 0.5001, 0.5402], ["Ga", 0.9987, 0.8331, 0.5395], ["Ga", 0.0014, 0.335, 0.5386], ["N", 0.0, 0.5, 0.5259], ["N", 0.1667, 0.8333, 0.5259], ["N", 0.0, 0.0, 0.5259], ["N", 0.1667, 0.3333, 0.5259], ["N", 0.3333, 0.6667, 0.5259], ["N", 0.3333, 0.1667, 0.5259], ["N", 0.5, 0.5, 0.5259], ["N", 0.6667, 0.8333, 0.5259], ["N", 0.5, 0.0, 0.5259], ["N", 0.6667, 0.3333, 0.5259], ["N", 0.8333, 0.6667, 0.5259], ["N", 0.8333, 0.1667, 0.5259], ["Ga", 0.0, 0.5, 0.4845], ["Ga", 0.1667, 0.8333, 0.4845], ["Ga", 0.0, 0.0, 0.4845], ["Ga", 0.1667, 0.3333, 0.4845], ["Ga", 0.3333, 0.6667, 0.4845], ["Ga", 0.3333, 0.1667, 0.4845], ["Ga", 0.5, 0.5, 0.4845], ["Ga", 0.6667, 0.8333, 0.4845], ["Ga", 0.5, 0.0, 0.4845], ["Ga", 0.6667, 0.3333, 0.4845], ["Ga", 0.8333, 0.6667, 0.4845], ["Ga", 0.8333, 0.1667, 0.4845], ["N", 0.1667, 0.6667, 0.4709], ["N", 0.3333, 1.0, 0.4709], ["N", 0.1667, 0.1667, 0.4709], ["N", 0.3333, 0.5, 0.4709], ["N", 0.5, 0.8333, 0.4709], ["N", 0.5, 0.3333, 0.4709], ["N", 0.6667, 0.6667, 0.4709], ["N", 0.8333, 1.0, 0.4709], ["N", 0.6667, 0.1667, 0.4709], ["N", 0.8333, 0.5, 0.4709], ["N", 0.0, 0.8333, 0.4709], ["N", 1.0, 0.3333, 0.4709], ["Ga", 0.1667, 0.6667, 0.4294], ["Ga", 0.3333, 1.0, 0.4294], ["Ga", 0.1667, 0.1667, 0.4294], ["Ga", 0.3333, 0.5, 0.4294], ["Ga", 0.5, 0.8333, 0.4294], ["Ga", 0.5, 0.3333, 0.4294], ["Ga", 0.6667, 0.6667, 0.4294], ["Ga", 0.8333, 1.0, 0.4294], ["Ga", 0.6667, 0.1667, 0.4294], ["Ga", 0.8333, 0.5, 0.4294], ["Ga", 0.0, 0.8333, 0.4294], ["Ga", 1.0, 0.3333, 0.4294], ["N", 0.0, 0.5, 0.4159], ["N", 0.1667, 0.8333, 0.4159], ["N", 0.0, 0.0, 0.4159], ["N", 0.1667, 0.3333, 0.4159], ["N", 0.3333, 0.6667, 0.4159], ["N", 0.3333, 0.1667, 0.4159], ["N", 0.5, 0.5, 0.4159], ["N", 0.6667, 0.8333, 0.4159], ["N", 0.5, 0.0, 0.4159], ["N", 0.6667, 0.3333, 0.4159], ["N", 0.8333, 0.6667, 0.4159], ["N", 0.8333, 0.1667, 0.4159], ["Ga", 0.0, 0.5, 0.3744], ["Ga", 0.1667, 0.8333, 0.3744], ["Ga", 0.0, 0.0, 0.3744], ["Ga", 0.1667, 0.3333, 0.3744], ["Ga", 0.3333, 0.6667, 0.3744], ["Ga", 0.3333, 0.1667, 0.3744], ["Ga", 0.5, 0.5, 0.3744], ["Ga", 0.6667, 0.8333, 0.3744], ["Ga", 0.5, 0.0, 0.3744], ["Ga", 0.6667, 0.3333, 0.3744], ["Ga", 0.8333, 0.6667, 0.3744], ["Ga", 0.8333, 0.1667, 0.3744], ["N", 0.1667, 0.6667, 0.3608], ["N", 0.3333, 1.0, 0.3608], ["N", 0.1667, 0.1667, 0.3608], ["N", 0.3333, 0.5, 0.3608], ["N", 0.5, 0.8333, 0.3608], ["N", 0.5, 0.3333, 0.3608], ["N", 0.6667, 0.6667, 0.3608], ["N", 0.8333, 1.0, 0.3608], ["N", 0.6667, 0.1667, 0.3608], ["N", 0.8333, 0.5, 0.3608], ["N", 0.0, 0.8333, 0.3608], ["N", 1.0, 0.3333, 0.3608], ["H", 0.3333, 1.0, 0.3392], ["H", 0.1667, 0.1667, 0.3392], ["H", 0.3333, 0.5, 0.3392], ["H", 0.5, 0.8333, 0.3392], ["H", 0.6667, 0.6667, 0.3392], ["H", 0.6667, 0.1667, 0.3392], ["H", 0.8333, 0.5, 0.3392], ["H", 0.0, 0.8333, 0.3392], ["H", 1.0, 0.3333, 0.3392], ["Ga", 0.9984, 0.502, 0.0007], ["Ga", 0.1635, 0.836, 0.9967], ["Ga", 0.0004, 0.0002, 0.0035], ["Ga", 0.1639, 0.3314, 0.0022], ["Ga", 0.3387, 0.6748, 0.9975], ["Ga", 0.3322, 0.1641, 0.9992], ["Ga", 0.4985, 0.4957, 0.0029], ["Ga", 0.6723, 0.8304, 0.9975], ["Ga", 0.4919, 0.9985, 0.9967], ["Ga", 0.6622, 0.323, 0.9989], ["Ga", 0.8311, 0.6623, 0.0023], ["Ga", 0.8232, 0.154, 0.9991], ["N", 0.1694, 0.6709, 0.0114], ["N", 0.3268, 0.9958, 0.0132], ["N", 0.1686, 0.1686, 0.0148], ["N", 0.331, 0.5018, 0.0143], ["N", 0.5079, 0.8338, 0.0122], ["N", 0.4995, 0.3287, 0.0138], ["N", 0.6649, 0.6649, 0.014], ["N", 0.8325, 0.9961, 0.0141], ["N", 0.6633, 0.1594, 0.0133], ["N", 0.8312, 0.4959, 0.0152], ["N", 0.9991, 0.831, 0.014], ["N", 0.9925, 0.3284, 0.0115], ["Ga", 0.1682, 0.6686, 0.0539], ["Ga", 0.3326, 0.999, 0.0542], ["Ga", 0.1682, 0.1674, 0.0556], ["Ga", 0.3332, 0.5013, 0.0551], ["Ga", 0.5016, 0.8336, 0.0537], ["Ga", 0.5003, 0.332, 0.055], ["Ga", 0.6666, 0.6676, 0.0552], ["Ga", 0.8321, 0.9991, 0.0551], ["Ga", 0.6656, 0.1654, 0.0544], ["Ga", 0.8325, 0.499, 0.0554], ["Ga", 0.0009, 0.8326, 0.0551], ["Ga", 0.9979, 0.3323, 0.0544], ["N", 0.0, 0.5, 0.0686], ["N", 0.1667, 0.8333, 0.0686], ["N", 0.0, 0.0, 0.0686], ["N", 0.1667, 0.3333, 0.0686], ["N", 0.3333, 0.6667, 0.0686], ["N", 0.3333, 0.1667, 0.0686], ["N", 0.5, 0.5, 0.0686], ["N", 0.6667, 0.8333, 0.0686], ["N", 0.5, 0.0, 0.0686], ["N", 0.6667, 0.3333, 0.0686], ["N", 0.8333, 0.6667, 0.0686], ["N", 0.8333, 0.1667, 0.0686], ["Ga", 0.0, 0.5, 0.1101], ["Ga", 0.1667, 0.8333, 0.1101], ["Ga", 0.0, 0.0, 0.1101], ["Ga", 0.1667, 0.3333, 0.1101], ["Ga", 0.3333, 0.6667, 0.1101], ["Ga", 0.3333, 0.1667, 0.1101], ["Ga", 0.5, 0.5, 0.1101], ["Ga", 0.6667, 0.8333, 0.1101], ["Ga", 0.5, 0.0, 0.1101], ["Ga", 0.6667, 0.3333, 0.1101], ["Ga", 0.8333, 0.6667, 0.1101], ["Ga", 0.8333, 0.1667, 0.1101], ["N", 0.1667, 0.6667, 0.1236], ["N", 0.3333, 1.0, 0.1236], ["N", 0.1667, 0.1667, 0.1236], ["N", 0.3333, 0.5, 0.1236], ["N", 0.5, 0.8333, 0.1236], ["N", 0.5, 0.3333, 0.1236], ["N", 0.6667, 0.6667, 0.1236], ["N", 0.8333, 1.0, 0.1236], ["N", 0.6667, 0.1667, 0.1236], ["N", 0.8333, 0.5, 0.1236], ["N", 0.0, 0.8333, 0.1236], ["N", 1.0, 0.3333, 0.1236], ["Ga", 0.1667, 0.6667, 0.1651], ["Ga", 0.3333, 1.0, 0.1651], ["Ga", 0.1667, 0.1667, 0.1651], ["Ga", 0.3333, 0.5, 0.1651], ["Ga", 0.5, 0.8333, 0.1651], ["Ga", 0.5, 0.3333, 0.1651], ["Ga", 0.6667, 0.6667, 0.1651], ["Ga", 0.8333, 1.0, 0.1651], ["Ga", 0.6667, 0.1667, 0.1651], ["Ga", 0.8333, 0.5, 0.1651], ["Ga", 0.0, 0.8333, 0.1651], ["Ga", 1.0, 0.3333, 0.1651], ["N", 0.0, 0.5, 0.1787], ["N", 0.1667, 0.8333, 0.1787], ["N", 0.0, 0.0, 0.1787], ["N", 0.1667, 0.3333, 0.1787], ["N", 0.3333, 0.6667, 0.1787], ["N", 0.3333, 0.1667, 0.1787], ["N", 0.5, 0.5, 0.1787], ["N", 0.6667, 0.8333, 0.1787], ["N", 0.5, 0.0, 0.1787], ["N", 0.6667, 0.3333, 0.1787], ["N", 0.8333, 0.6667, 0.1787], ["N", 0.8333, 0.1667, 0.1787], ["Ga", 0.0, 0.5, 0.2201], ["Ga", 0.1667, 0.8333, 0.2201], ["Ga", 0.0, 0.0, 0.2201], ["Ga", 0.1667, 0.3333, 0.2201], ["Ga", 0.3333, 0.6667, 0.2201], ["Ga", 0.3333, 0.1667, 0.2201], ["Ga", 0.5, 0.5, 0.2201], ["Ga", 0.6667, 0.8333, 0.2201], ["Ga", 0.5, 0.0, 0.2201], ["Ga", 0.6667, 0.3333, 0.2201], ["Ga", 0.8333, 0.6667, 0.2201], ["Ga", 0.8333, 0.1667, 0.2201], ["N", 0.1667, 0.6667, 0.2337], ["N", 0.3333, 1.0, 0.2337], ["N", 0.1667, 0.1667, 0.2337], ["N", 0.3333, 0.5, 0.2337], ["N", 0.5, 0.8333, 0.2337], ["N", 0.5, 0.3333, 0.2337], ["N", 0.6667, 0.6667, 0.2337], ["N", 0.8333, 1.0, 0.2337], ["N", 0.6667, 0.1667, 0.2337], ["N", 0.8333, 0.5, 0.2337], ["N", 0.0, 0.8333, 0.2337], ["N", 1.0, 0.3333, 0.2337], ["H", 0.3333, 1.0, 0.2553], ["H", 0.1667, 0.1667, 0.2553], ["H", 0.3333, 0.5, 0.2553], ["H", 0.5, 0.8333, 0.2553], ["H", 0.6667, 0.6667, 0.2553], ["H", 0.6667, 0.1667, 0.2553], ["H", 0.8333, 0.5, 0.2553], ["H", 0.0, 0.8333, 0.2553], ["H", 1.0, 0.3333, 0.2553], ["O", 0.1824, 0.437, 0.8514], ["Si", 0.1844, 0.8163, 0.6604], ["P", 0.8772, 0.5904, 0.6608], ["O", 0.7449, 0.847, 0.6353], ["P", 0.188, 0.0804, 0.6557], ["P", 0.738, 0.9744, 0.9386], ["N", 0.5663, 0.4029, 0.7256], ["N", 0.9372, 0.5025, 0.7169], ["O", 0.5691, 0.5576, 0.8386], ["P", 0.1308, 0.0107, 0.9487], ["Si", 0.2515, 0.6011, 0.8376], ["O", 0.2028, 0.9646, 0.6721], ["O", 0.1226, 0.872, 0.957], ["O", 0.118, 0.3117, 0.6327], ["N", 0.8583, 0.1334, 0.8254], ["N", 0.1549, 0.6223, 0.8133], ["O", 0.3438, 0.4312, 0.8006], ["O", 0.0771, 0.012, 0.6326], ["N", 0.8178, 0.6412, 0.9623], ["Si", 0.4284, 0.8981, 0.933], ["P", 0.4303, 0.1527, 0.9417], ["O", 0.8517, 0.7513, 0.9099], ["Si", 0.6246, 0.0771, 0.6928], ["P", 0.4274, 0.5236, 0.6665], ["N", 0.2859, 0.1336, 0.9582], ["O", 0.1434, 0.0042, 0.76], ["N", 0.4755, 0.0013, 0.6307], ["O", 0.4742, 0.9762, 0.7738], ["Si", 0.6964, 0.3549, 0.8057], ["N", 0.741, 0.5134, 0.8683], ["Si", 0.8971, 0.0748, 0.795], ["N", 0.5788, 0.922, 0.8168], ["O", 0.7278, 0.8941, 0.8534], ["O", 0.5481, 0.2305, 0.82], ["P", 0.6927, 0.0036, 0.8394], ["O", 0.5275, 0.7872, 0.7625], ["Si", 0.3442, 0.3062, 0.7827], ["O", 0.3236, 0.603, 0.9593], ["O", 0.76, 0.0824, 0.9619], ["O", 0.3519, 0.4419, 0.9207], ["P", 0.1383, 0.4386, 0.6506], ["O", 0.5596, 0.6675, 0.6746], ["O", 0.4657, 0.5607, 0.7417], ["O", 0.9961, 0.5487, 0.962], ["P", 0.4639, 0.87, 0.6491], ["O", 0.9867, 0.9935, 0.8672], ["O", 0.7355, 0.5162, 0.813], ["P", 0.0903, 0.3761, 0.8784], ["O", 0.8168, 0.3499, 0.8236], ["O", 0.6113, 0.2875, 0.6309], ["N", 0.7375, 0.7653, 0.7423], ["O", 0.8311, 0.7376, 0.8399], ["O", 0.1549, 0.801, 0.6279], ["O", 0.4562, 0.1495, 0.7465], ["N", 0.29, 0.1674, 0.8047], ["Si", 0.1286, 0.8604, 0.7495], ["Si", 0.495, 0.1503, 0.6461], ["O", 0.0187, 0.0263, 0.9645], ["O", 0.5107, 0.3665, 0.7789], ["Si", 0.4779, 0.5704, 0.8125], ["O", 0.1773, 0.3426, 0.9619], ["O", 0.088, 0.2457, 0.8898], ["O", 0.5969, 0.6454, 0.7879], ["P", 0.721, 0.5798, 0.8416], ["N", 0.0336, 0.6893, 0.6751], ["P", 0.4302, 0.4147, 0.7244], ["O", 0.1067, 0.0334, 0.9167], ["N", 0.546, 0.9938, 0.7224], ["O", 0.7425, 0.3766, 0.9628], ["P", 0.3161, 0.4659, 0.9525], ["Si", 0.771, 0.5828, 0.9], ["O", 0.7603, 0.022, 0.774], ["O", 0.8371, 0.6348, 0.6343], ["O", 0.8114, 0.8693, 0.6895], ["P", 0.1067, 0.7299, 0.8088], ["O", 0.8421, 0.5087, 0.9191], ["Si", 0.593, 0.9314, 0.7822], ["N", 0.4564, 0.4645, 0.9637], ["P", 0.3862, 0.1276, 0.8203], ["P", 0.2027, 0.6709, 0.8948], ["O", 0.2835, 0.9003, 0.7365], ["P", 0.4446, 0.004, 0.7426], ["Si", 0.9938, 0.063, 0.8985], ["O", 0.0369, 0.1646, 0.7756], ["O", 0.0842, 0.6932, 0.8943], ["Si", 0.6842, 0.8303, 0.6672], ["N", 0.492, 0.296, 0.9242], ["O", 0.0405, 0.3877, 0.6767], ["O", 0.3957, 0.8682, 0.9666], ["O", 0.8066, 0.6099, 0.6885], ["N", 0.7839, 0.2111, 0.6959], ["N", 0.454, 0.7508, 0.6289], ["N", 0.2931, 0.5387, 0.6607], ["P", 0.4934, 0.4332, 0.9315], ["O", 0.7052, 0.3284, 0.7719], ["O", 0.4694, 0.4733, 0.639], ["Si", 0.1112, 0.1271, 0.7494], ["O", 0.9428, 0.3428, 0.8697], ["O", 0.3439, 0.0009, 0.8366], ["O", 0.1477, 0.4981, 0.9005], ["O", 0.5876, 0.9267, 0.9258], ["N", 0.6023, 0.9324, 0.67], ["O", 0.4051, 0.6494, 0.8262], ["Si", 0.8251, 0.243, 0.8456], ["Si", 0.8701, 0.8655, 0.7211], ["N", 0.2809, 0.2858, 0.7472], ["N", 0.6275, 0.5684, 0.9195], ["O", 0.5181, 0.1312, 0.6786], ["O", 0.5145, 0.1618, 0.9692], ["N", 0.7175, 0.8318, 0.9559], ["O", 0.9127, 0.9488, 0.8101], ["N", 0.3891, 0.4237, 0.6932], ["N", 0.4033, 0.0273, 0.9219], ["O", 0.3292, 0.8188, 0.6689], ["O", 0.3399, 0.1502, 0.6368], ["O", 0.0921, 0.5216, 0.6309], ["O", 0.3215, 0.7485, 0.916], ["P", 0.9485, 0.6419, 0.7076], ["O", 0.2813, 0.6944, 0.8662], ["Si", 0.7536, 0.7161, 0.9392], ["Si", 0.8736, 0.9013, 0.8431], ["Si", 0.8955, 0.3759, 0.691], ["O", 0.1008, 0.7492, 0.7748], ["O", 0.1806, 0.177, 0.6754], ["O", 0.8458, 0.4387, 0.6611], ["Si", 0.5728, 0.3144, 0.7531], ["P", 0.5941, 0.6941, 0.7563], ["N", 0.988, 0.7837, 0.7253], ["P", 0.8517, 0.5197, 0.9519], ["N", 0.6804, 0.1093, 0.8605], ["N", 0.849, 0.0268, 0.9144], ["O", 0.9841, 0.0318, 0.7272]]}, "definitions": "The barrier for holes is the channel's valence edge less the insulator's, and that for electrons is the insulator's conduction edge less the channel's. By our own rule, the glass's valence edge passes over one filled level for every 20 anions, which in oxides usually puts it 0.2 to 0.7 eV under the highest, and with nitrogen can put it further. Its conduction edge passes over up to as many empty levels that are spread over fewer than ten atoms.", "notes_on_the_results": {"why_null": "Most of this design's stacks have no gap, so charge can cross their interfaces and pin the line-up. The mean barriers are left null, as are those of each stack with no gap."}, "run_times": ["r²SCAN and HSE06 on the channel's crystal (4 atoms): 11 s on 16 vCPUs (Intel Xeon).", "melt, quench and vibrations of the glass with PET-MAD, 6 runs (118 atoms): 1,378 to 2,872 s each on 4 vCPUs (AMD EPYC, Intel Xeon).", "r²SCAN relaxation of the glass in the DFT code, 5 runs (118 atoms): 249 to 3,296 s each on 16 vCPUs (Intel Xeon).", "levels of the glass in the DFT code, once with HSE06 and twice with dielectric-dependent PBE0, 5 runs (118 atoms): 300 to 547 s each on 16 vCPUs (Intel Xeon).", "r²SCAN relaxation of the glass in the DFT code, with no result: 556 s on 16 vCPUs (Intel Xeon).", "melt and quench of the insulator on the channel with PET-MAD, 10 runs (300 atoms): 819 to 1,888 s each on 16 vCPUs (AMD EPYC, Intel Xeon).", "r²SCAN relaxation of the stack in the DFT code, 10 runs (390 atoms): 415 to 1,320 s each on 16 vCPUs (Intel Xeon)."]}